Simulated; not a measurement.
{"formula": "BaNiSi", "space_group": "Cmce", "property": "electric field gradients and quadrupole couplings", "method": {"name": "r²SCAN", "program": "our DFT code", "known_error": "In our tests on 74 crystals, 83 quadrupole couplings of various elements lay typically 10% from the measured ones, and within 25% four times in five, though small ones can be far off."}, "notes": ["The gradients are for atoms at rest. Vzz is the tensor's principal value of largest size. A coupling is the size of eQVzz/h, for the isotope's tabulated quadrupole moment Q (Stone, IAEA, INDC(NDS)-0833, 2021).", "The gradient at Ni is less sure than the known error says. In our repeats of gradients over 0.3 × 10²¹ V/m² that passed our other checks, our DFT code's and VASP's sizes differed by over a quarter at 17 of 48 sites of Ni and 12 of 44 of Ir, against 4% of all others."], "caution": "Some of these results are doubtful; see the notes after them.", "values": {"sites": {"Ba": {"Vzz_1e21_V_per_m2": -9.32, "asymmetry": 0.04, "Vzz_axis": "along a", "isotope": "137Ba", "quadrupole_coupling_size_MHz": 53.2, "highest_NQR_line_MHz": 26.6}, "Ni": {"Vzz_1e21_V_per_m2": 1.34, "asymmetry": 0.94, "isotope": "61Ni", "quadrupole_coupling_size_MHz": 5.24, "highest_NQR_line_MHz": 2.98}, "Si": {"Vzz_1e21_V_per_m2": -5.24, "asymmetry": 0.73}}}, "structure": {"cell": {"a": 10.244, "b": 7.551, "c": 7.543}, "sites": [["Ba", "8d", 0.1899, 0, 0], ["Ni", "8f", 0, 0.1196, 0.3802], ["Si", "8f", 0, 0.1731, 0.6733]], "relaxed_in": "r²SCAN", "starting_structure": "a guess, made by putting other elements into another crystal's structure, and relaxing or resizing it with learned potentials"}, "ground_state": {"method": "r²SCAN", "program": "our DFT code", "energy_above_hull_meV_per_atom": 7, "magnetic_order": "none"}, "notes_on_the_results": {"notes": ["At Ni and Si, a coarser mesh of k-points may change the gradient by up to a quarter, or by 0.04 × 10²¹ V/m² where it is small.", "Where the asymmetry is near 1, Vzz's sign and axis say little.", "The remaining notes are on the crystal's structure and ground state.", "The crystal lies 7 meV per atom above another structure of this formula, one from our own calculations in space group C2/m."]}, "run_times": {"this_property": ["Our DFT code, r²SCAN single point with electric field gradients, 2 runs (12 atoms): 11 s (300 k-points) and 18 s (700 k-points) on 16 vCPUs (AMD EPYC)."]}}